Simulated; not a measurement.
{"formula": "Hf3Zr3ZnSb2", "space_group": "P-62m", "property": "relaxed structure and formation energy", "method": {"name": "r²SCAN", "program": "dft", "known_error": "On compounds other than oxides and halides in our tests, it missed measured formation enthalpies by 0.06 eV per atom and volumes by 1.6% on average. Its competing phases and elements may have used any of our builds. Put on one zero, their energies agreed within 0.13 meV per atom in nine of ten, but about one magnetic run in fifty ended in another state."}, "notes": ["A learned potential took the relaxation's first steps, and DFT finished it. No distortion of lower symmetry was looked for, except any that an order of spins or orbitals brings, so the crystal may be unstable against one.", "The values with spin–orbit coupling rest on a further run, with no atom moved. All the others leave it out.", "The hull is built from a list of measured and predicted phases of these elements, in the same method. Most of those were relaxed by a learned potential and then loosely by DFT, which in a few left the potential's cell as it was.", "In our tests the cohesive energies of 22 transition metals missed by 0.4 eV per atom on average, and a compound carries its elements' errors in proportion.", "The states at the Fermi level are averaged over about 0.1 eV.", "Our list of phases has no other structure of this formula, so none was compared."], "values": {"formation_energy_eV_per_atom": -0.591, "energy_above_hull_meV_per_atom": 0, "cohesive_energy_eV_per_atom": 5.34, "band_gap_eV": 0.0, "states_at_fermi_level_per_eV_per_atom": 0.44, "unenhanced_sommerfeld_coefficient_mJ_per_K2_per_mol_of_atoms": 1.03, "density_g_per_cm3": 9.62, "volume_Å3_per_atom": 21.45, "magnetic_order": "none", "formation_energy_with_spin_orbit_eV_per_atom": -0.591, "band_gap_with_spin_orbit_eV": 0.0, "states_at_fermi_level_with_spin_orbit_per_eV_per_atom": 0.44, "dimensions_of_bonding": 3, "is_polar": false, "nearest_neighbours_Å": {"Hf–Zn": 2.66, "Hf–Sb": 2.96, "Zr–Sb": 3.01}, "neighbours": {"Hf": "2 Zn at 2.66 Å (93° apart), 2 Sb at 2.96 Å, 2 Hf at 3.18 Å and 6 Zr (4 at 3.30 and 2 at 3.32 Å)", "Zr": "4 Sb at 3.01 Å, 1 Zn at 3.08 Å and 6 Hf (4 at 3.30 and 2 at 3.32 Å)", "Zn": "6 Hf at 2.66 Å and 3 Zr at 3.08 Å", "Sb": "3 Hf at 2.96 Å and 6 Zr at 3.01 Å"}, "shortest_distances_of_other_pairs_Å": {"Zr–Zr": 3.84, "Zn–Zn": 3.84, "Sb–Sb": 3.84}, "lowest_mixture_of_other_formulas": [{"formula": "Zr5ZnSb3", "space_group": "P6_3/mcm", "share_of_atoms": 0.6, "formation_energy_eV_per_atom": -0.812, "structure_is_from": "the Materials Project"}, {"formula": "Hf", "share_of_atoms": 0.2}, {"formula": "Hf2Zn", "space_group": "I4/mmm", "share_of_atoms": 0.1, "formation_energy_eV_per_atom": -0.202, "structure_is_from": "the Materials Project"}, {"formula": "Hf6ZnSb2", "space_group": "P-62m", "share_of_atoms": 0.1, "formation_energy_eV_per_atom": -0.478, "structure_is_from": "Alexandria"}], "energy_above_that_mixture_meV_per_atom": -36}, "structure": {"cell": {"a": 7.617, "c": 3.842}, "sites": [["Hf", "3f", 0.2408, 0, 0], ["Zr", "3g", 0.5963, 0, 0.5], ["Zn", "1b", 0, 0, 0.5], ["Sb", "2c", "1/3", "2/3", 0]], "relaxed_in": "r²SCAN", "before_relaxation": {"source": "a calculated one from the Open Quantum Materials Database", "space_group": "P-62m", "cell": {"a": 7.643, "c": 3.841}, "sites": [["Hf", "3f", 0.2417, 0, 0], ["Zr", "3g", 0.5966, 0, 0.5], ["Zn", "1b", 0, 0, 0.5], ["Sb", "2c", "1/3", "2/3", 0]]}}, "notes_on_the_results": {"notes": ["The formation energy is relative to hcp Hf, ω-Zr (lower in r²SCAN than its usual form), hcp Zn and rhombohedral Sb.", "The relaxed crystal is itself among the listed phases, one from OQMD.", "No lower state came from starting with parallel or opposed spins."]}, "run_times": {"relaxation_and_ground_state": ["The learned potential PET-MAD, first guess at the structure, which DFT may not use (9 atoms): 11 s on 4 vCPUs (AMD EPYC).", "r²SCAN single point, 10 runs (9 atoms): from 11 s (225 k-points, light settings) to 41 s (225 k-points, spin-polarised, light settings) on 4 vCPUs (AMD EPYC), summing to 3.9 min.", "r²SCAN single point, 4 runs (18 atoms, spin-polarised, light settings): from 18 s (5×5×5 k-mesh) to 37 s (180 k-points) on 16 vCPUs (AMD EPYC), summing to 2.1 min.", "r²SCAN relaxation (9 atoms, 250 k-points, 5 steps): 23 s on 4 vCPUs (AMD EPYC).", "r²SCAN relaxation (9 atoms, 637 k-points, 4 steps): 17 s on 16 vCPUs (AMD EPYC).", "r²SCAN single point with band energies (9 atoms, 250 k-points, bands at 128 k-points): 16 s on 16 vCPUs (AMD EPYC).", "r²SCAN single point with density of states (9 atoms, 128 k-points, 1,024-point k-mesh for the density of states): 30 s on 4 vCPUs (AMD EPYC).", "r²SCAN+SOC single point with density of states (9 atoms, 128 k-points, 1,024-point k-mesh for the density of states): 29 s on 16 vCPUs (AMD EPYC).", "Together these used 69 vCPU-minutes."]}}